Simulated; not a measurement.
{"formula": "BaCa(CO3)2", "space_group": "P2_1/m", "property": "Seebeck coefficient against doping and temperature", "of": {"carriers": "electrons"}, "method": {"name": "Boltzmann equation at a constant relaxation time, on r²SCAN's bands with spin–orbit coupling", "program": "The DFT code and BoltzTraP2 26.3.1"}, "notes": ["BoltzTraP2 interpolated the bands from 158 k-points that symmetry leaves distinct, and misses further points near the edges by about 1 meV.", "Each mass is that of one parabolic band with as many electrons and the same conductivity or Seebeck coefficient.", "The values without an axis are for grains of all orientations side by side. In so low a symmetry the axes are the conductivity's principal ones, which are found anew at each doping and temperature.", "While one sign of carrier conducts, the coefficient depends on how the relaxation time changes with energy, and not on its length. The second set of values has scattering in proportion to the density of states, which in doped crystals missed measurements by more, nearly always falling short, and sometimes had the wrong sign.", "The highest power factor is sought among the dopings of 10¹⁷ to 10²¹ per cm³ that give the coefficient the carriers' own sign, and leave the Fermi level within 0.5 eV of the gap.", "Doping only moves the Fermi level in the static crystal's bands, which is crude at 10²¹ per cm³. Phonon drag and polarons are left out, and whether the crystal can be so doped or so heated isn't calculated.", "The remaining notes are on the crystal's structure and ground state.", "The gap in r²SCAN is typically 20 to 30% too narrow, by our tests."], "caution": "Some of these results are doubtful; see the notes after them.", "structure": {"cell": {"a": 6.541, "b": 5.249, "c": 8.094, "beta": 106.21}, "sites": [["Ba", "2e", 0.2102, 0.25, 0.3518], ["Ca", "2e", 0.3038, 0.25, 0.8767], ["C", "2e", 0.7478, 0.25, 0.399], ["C", "2e", 0.7531, 0.25, 0.8854], ["O", "2e", 0.64, 0.25, 0.5085], ["O", "2e", 0.9374, 0.25, 0.8638], ["O", "4f", 0.1923, 0.5382, 0.6538], ["O", "4f", 0.3475, 0.5394, 0.1064]], "relaxed_in": "r²SCAN", "starting_structure": "a measured one from the Crystallography Open Database"}, "values": {"net_doping_per_cm3": [1e+18, 1e+19, 1e+20, 1e+21], "seebeck_coefficient_microvolt_per_K": {"300 K": [-599, -402, -217, -78], "600 K": [-701, -503, -307, -129], "900 K": [-752, -553, -356, -168]}, "seebeck_coefficient_with_scattering_by_density_of_states_microvolt_per_K": {"300 K": [-520, -323, -141, -37], "600 K": [-625, -427, -234, -73], "900 K": [-684, -486, -290, -110]}, "seebeck_coefficient_by_axis_microvolt_per_K": {"best conducting": {"300 K": [-604, -408, -223, -85], "600 K": [-711, -513, -318, -138], "900 K": [-760, -561, -364, -174]}, "second": {"300 K": [-586, -389, -203, -62], "600 K": [-679, -481, -286, -108], "900 K": [-733, -534, -338, -153]}, "third": {"300 K": [-618, -421, -233, -85], "600 K": [-714, -516, -320, -136], "900 K": [-760, -562, -364, -171]}}, "conductivity_over_relaxation_time_1e18_per_ohm_m_s": {"300 K": [0.017, 0.17, 1.6, 13], "600 K": [0.014, 0.14, 1.3, 11], "900 K": [0.011, 0.11, 1.1, 9.4]}, "conductivity_over_relaxation_time_by_axis_1e18_per_ohm_m_s": {"best conducting": {"300 K": [0.026, 0.26, 2.5, 22], "600 K": [0.022, 0.22, 2.2, 20], "900 K": [0.019, 0.19, 1.8, 16]}, "second": {"300 K": [0.02, 0.19, 1.8, 12], "600 K": [0.014, 0.14, 1.3, 9.8], "900 K": [0.0099, 0.099, 0.96, 7.8]}, "third": {"300 K": [0.0055, 0.055, 0.56, 5.1], "600 K": [0.0051, 0.051, 0.5, 4.5], "900 K": [0.0043, 0.043, 0.42, 3.8]}}, "fermi_level_above_the_conduction_band_bottom_eV": {"300 K": [-0.11, -0.05, 0.02, 0.13], "600 K": [-0.29, -0.17, -0.05, 0.11], "900 K": [-0.5, -0.32, -0.14, 0.07]}, "conductivity_mass_in_electron_masses": {"300 K": [1.7, 1.7, 1.7, 2.1], "600 K": [2.1, 2.1, 2.1, 2.5], "900 K": [2.6, 2.6, 2.6, 3.0]}, "seebeck_mass_in_electron_masses": {"300 K": [2.3, 2.3, 2.4, 2.7], "600 K": [2.5, 2.5, 2.5, 2.5], "900 K": [2.5, 2.5, 2.5, 2.4]}, "highest_power_factor_over_relaxation_time_1e10_W_per_m_K2_s": {"300 K": 9.6, "600 K": 20, "900 K": 26}, "doping_at_that_power_factor_per_cm3": {"300 K": 4e+20, "600 K": 6e+20, "900 K": 9e+20}, "seebeck_coefficient_at_that_power_factor_microvolt_per_K": {"300 K": -127, "600 K": -165, "900 K": -179}, "gap_of_these_bands_eV": 5.4}, "ground_state": {"method": "r²SCAN", "program": "dft", "energy_above_hull_meV_per_atom": 0, "magnetic_order": "none"}, "notes_on_the_results": {"notes": ["The bands have a gap of 5.40 eV, against a gap of 5.40 eV without spin–orbit coupling.", "Within 0.3 eV of their bottom, the conduction bands have minima at the zone-boundary point k = (0.5, 0, −0.5) (one valley), at the zone-boundary point k = (0, 0, 0.5) (one valley, 0.06 eV higher) and at a point near k = (0.12, 0, 0.44) (2 valleys, 0.12 eV higher). Here k is in the reciprocal axes of the conventional cell. Valleys with a barrier of under 15 meV between them count as one."], "on_the_method": {"known_error": "In our only tests with gaps over 1 eV in r²SCAN, on three oxides and TiCoSb, whose gaps reach 2.2 eV, it fell short of all 14 measured coefficients, typically by a third."}}, "run_times": {"this_property": ["r²SCAN+SOC single point with band energies, 2 runs (20 atoms, 36 k-points): 36 s (bands at 48 k-points) and 49 s (bands at 142 k-points) on 16 vCPUs (AMD EPYC).", "BoltzTraP2, band interpolation and Boltzmann transport (20 atoms, 10 bands, 158 irreducible k-points): 4 s on 4 vCPUs (AMD EPYC).", "BoltzTraP2, band interpolation and search for valleys (20 atoms, 10 bands, 158 irreducible k-points): 2 s on 4 vCPUs (AMD EPYC).", "Together these used 23 vCPU-minutes."]}}